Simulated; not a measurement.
{"formula": "Sc5ZrCo4", "space_group": "P4/mmm", "property": "altermagnetism and spin splitting", "method": {"name": "r²SCAN", "program": "dft", "known_error": "Its classing of a given order agreed with a second analysis for all 137 antiferromagnets in our tests, so it is as sure as the calculated order and structure."}, "notes": ["The remaining notes are on the crystal's structure and ground state.", "r²SCAN puts the magnetic metals Cr, Fe and Co too low in energy beside many of their compounds, so one that has been made can seem unstable, most of all where that element is among its competing phases.", "r²SCAN can give a metal moments that are too large, or that the real one lacks, and can choose the wrong order."], "values": {"is_altermagnet": false, "largest_spin_moment_within_a_sphere_μB": 1.23}, "structure": {"cell": {"a": 3.156, "c": 17.268}, "sites": [["Sc", "1a", 0, 0, 0], ["Sc", "2g", 0, 0, 0.1814], ["Sc", "2g", 0, 0, 0.3615], ["Zr", "1d", 0.5, 0.5, 0.5], ["Co", "2h", 0.5, 0.5, 0.0917], ["Co", "2h", 0.5, 0.5, 0.2752]], "relaxed_in": "r²SCAN", "starting_structure": "a calculated one from the Alexandria database"}, "ground_state": {"method": "r²SCAN", "program": "dft", "energy_above_hull_meV_per_atom": 35, "magnetic_order": "antiferromagnetic"}, "notes_on_the_results": {"notes": ["In the calculated order, spins are parallel out to 7.74 Å, and opposed in all of the Co2–Co2 pairs at 7.76 Å and in all at 8.38 Å. An element's sites are numbered as they come in the structure. The real crystal's pattern can be another.", "It isn't an altermagnet, since a translation takes one spin's atoms to the other's, which makes the two spins' bands the same at every k-point. None of the orders that were searched is one."]}}